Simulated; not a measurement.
{"formula": "AgMgGaF6", "space_group": "P-31c", "property": "lattice thermal conductivity", "of": {"temperature_K": 600}, "method": {"name": "the phonons' Boltzmann equation with three-phonon, four-phonon and isotope scattering, and wave-like tunnelling between branches, on forces from r²SCAN", "program": "The DFT code, phono3py 4.13 and FourPhonon 1.3, with our own scripts for the force constants", "known_error": "In our tests near 300 K, some in PBEsol, crystals that were too anharmonic for this method or had imaginary modes came out at 0.3 to 4 times the measured value."}, "notes": ["The crystal is taken as perfectly ordered, and any mixing of its elements on one kind of site, as in a solid solution, would usually lower the conductivity, and greatly if their masses differ widely.", "Wavevectors q are in the reciprocal axes of the conventional cell.", "The remaining notes are on the crystal's structure and ground state.", "r²SCAN puts Cu's and Ag's filled d levels too high, so such a compound's gap is typically 1 to 2 eV too narrow, and can close."], "caution": "Some of these results are doubtful; see the notes after them.", "values": {"conductivity_W_per_m_K": null}, "structure": {"cell": {"a": 5.202, "c": 10.284}, "sites": [["Ag", "2b", 0, 0, 0], ["Mg", "2c", "1/3", "2/3", 0.25], ["Ga", "2d", "2/3", "1/3", 0.25], ["F", "12i", 0.0132, 0.3806, 0.6482]], "relaxed_in": "r²SCAN", "starting_structure": "a calculated one from the Alexandria database"}, "ground_state": {"method": "r²SCAN", "program": "dft", "energy_above_hull_meV_per_atom": 28, "magnetic_order": "none"}, "notes_on_the_results": {"notes": ["The conductivity isn't settled, since at 600 K the calculated widths of its phonons are on average 8.0% of their frequencies, and we trust this perturbation theory only up to 8%. The fitted force constants give no imaginary phonon.", "The solution itself came to 1.19 W/(m K), as a mean over directions. That and the figures below may be far off, and count as no values. In our tests, crystals that were too anharmonic mostly came out at 0.4 to 0.9 times their measured conductivities, but CuI at 4 times. The force constants were fitted to the forces in 78 randomly displaced supercells, with Born charges found by perturbation theory with r²SCAN.", "By direction, the solution came to 1.45 W/(m K) in the plane of a and b, and 0.68 along c.", "The heat capacity is 2.95 MJ/(m³ K). In displacements as large as classical thermal motion's, the cubic forces are 29% of the harmonic ones. The strongest bonds set that figure, which says little of a loosely held atom. Over all the modes, most of which carry little heat, the phonons' widths are on average 8.0% of their frequencies. Four-phonon collisions make 25% of the scattering of those that carry the heat.", "Half of the heat is carried by phonons below 49 cm⁻¹, and nine tenths below 270, in a spectrum that reaches 563. Half is carried by free paths of over 3.5 nm, in modes that hold 1.7% of the heat capacity. Half is carried by phonons that are faster than 1.9 km/s, and half by those that live longer than 1.8 ps. These medians follow whichever modes still carry the heat, so more scattering can raise them. Those figures are of the mean over directions. In the worst one, half of the heat is carried by modes that hold 0.60% of the heat capacity, and the carriers' velocities have a median component that way of 1.3 km/s, and their lifetimes a median of 2.3 ps. In the best, those are 1.1%, 1.6 km/s and 1.8 ps.", "By frequency, in steps of 50 cm⁻¹ from zero, the shares of the heat are 51, 26, 6, 4, 3, 4, 1 and 2%, with 4% above 400. By branch, counted from the lowest at each wavevector, the first 6 carry 15, 21, 16, 13, 6 and 4%, and the other 48 together 26%.", "These are the 8 modes with the largest shares of the heat on this mesh of 405 wavevectors, each with its number of equivalent wavevectors, its frequency, speed and lifetime, and their joint share: branch 3 at q = (1/9, 0, 0), ×6, 42 cm⁻¹, 4.8 km/s, 4.4 ps, 6.9%; branch 4 at q = (1/9, 0, 1/5), ×12, 46 cm⁻¹, 4.3 km/s, 2.4 ps, 5.1%; branch 2 at q = (1/9, 0, 1/5), ×12, 23 cm⁻¹, 2.5 km/s, 6.8 ps, 4.8%; branch 1 at q = (1/9, 0, 1/5), ×12, 20 cm⁻¹, 1.9 km/s, 8.2 ps, 3.5%; branch 2 at q = (1/9, 0, 0), ×6, 21 cm⁻¹, 2.6 km/s, 6.5 ps, 3.0%; branch 3 at q = (0, 0, 1/5), ×2, 22 cm⁻¹, 3.3 km/s, 11 ps, 2.4%; branch 5 at q = (1/9, 0, 2/5), ×12, 56 cm⁻¹, 3.5 km/s, 1.9 ps, 2.1%; branch 2 at q = (2/9, −1/9, 1/5), ×6, 33 cm⁻¹, 2.1 km/s, 8.1 ps, 1.7%. The modes nearest Γ also stand for the longer waves that the mesh misses, so their shares, and those of the lowest frequencies, depend on the mesh. The four-phonon rates are sampled at random, so the lifetime and share of a mode that is scattered mostly that way can be far off.", "It would be 23% higher without four-phonon scattering, the same with one isotope of each element, and the same by relaxation times, which treat every collision as resisting the flow. Tunnelling between modes gives 41% of it, or 0.48 W/(m K), which is left out of the shares of the heat above. Our own correction for the longest sound waves, which phono3py's mesh samples poorly, gives 7% of the conductivity. In grains of 100 nm, whose walls scatter every phonon, it is 1.14 W/(m K), or 96% as much. That includes 0.48 W/(m K) of tunnelling, which was calculated again with the walls' scattering added to the modes' widths. Of the heat in those grains, tunnelling aside, half is carried below 53 cm⁻¹ and nine tenths below 279, and the lowest three branches carry 49%. With tunnelling, the conductivity within such a grain is 1.39 W/(m K) along a, 1.39 along b and 0.65 along c. Tunnelling isn't calculated again for the mean values without four-phonon scattering and with one isotope of each element, but is held at 0.48 W/(m K).", "By the fitted force constants, the lowest optical mode at Γ is 51 cm⁻¹, moving the atoms mostly perpendicular to c, with 56% of its kinetic energy on F, 33% on Ga and 11% on Mg; and the lowest mode of the waves that double the cell, at A, is 30 cm⁻¹, moving the atoms mostly perpendicular to c, with 39% of its kinetic energy on F, 29% on Ag and 24% on Ga. Under 40 cm⁻¹ the fit can be off by tens of cm⁻¹, and can hide a weak instability. A mode can be low because its atoms are heavy, so these shares needn't show which atom is held most loosely.", "At 600 K its phonons are strongly damped. Heat then also shifts their frequencies, which is left out, and can change the value by a third or more.", "A separate calculation of its harmonic spectrum, by frozen waves, found no imaginary mode at its own wavevectors."]}, "run_times": {"this_property": ["Drawing of randomly displaced supercells: 2 s on 4 vCPUs (AMD EPYC).", "r²SCAN single point, 76 runs: from 7 s (54 atoms, 2×2×2 k-mesh) to 30 s (90 atoms, 2×2×2 k-mesh) on 16 vCPUs, summing to 14 min.", "r²SCAN single point, 6 runs (54 atoms, 6 k-points): 18 to 22 s each on 4 vCPUs (AMD EPYC), summing to 2.0 min.", "r²SCAN DFPT permittivity and Born charges with their ground state (18 atoms, 75 k-points, further k-points of its own for the field's response): 21 s on 16 vCPUs (AMD EPYC).", "phono3py and FourPhonon, phonon Boltzmann transport with three-phonon scattering and randomly sampled four-phonon processes, after a fit of force constants to given forces (18 atoms, 405 three-phonon q-points): 5.0 min on 16 vCPUs (AMD EPYC).", "Together these used 5.4 vCPU-hours."]}}